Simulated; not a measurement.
{"fragment": "H", "formula": "H", "covered_by": "Cl*, 6 in the cell, or 5.2 a nm²", "face": "NiSi₂(111)", "about": "Part of a network of reactions for the thermal atomic layer deposition of NiSi2 on itself. The slab was cut from the crystal at rev-vdW-DF2's lattice (a = 5.437 Å), and is 10.9 Å thick, with its lowest 50% of atoms held and Si outermost. In rev-vdW-DF2 it had the lowest surface energy of 18 endings of 9 low-index faces that aren't polar, each in its smallest cell, at chemical potentials midway between those of the film's equilibria with its two neighbouring solids. In rev-vdW-DF2's tests of this slab with Cl, CO and an adatom, a finer k-mesh than the energies' moved an energy of adsorption by up to 0.02 eV (2.5%), a wider cell (where the site was the same) by 0.009 eV (1.1%), and more held layers by 0.01 eV (1.2%), where the percentages are of those energies' mean size.", "method": "Plane-wave PAW DFT in our DFT code. rev-vdW-DF2 made the structures and vibrations, from starts that learned potentials proposed, and r²SCAN+rVV10, optB88-vdW and RPBE are single points on those structures. optB88-vdW is close kin to rev-vdW-DF2, so their agreement shows little. RPBE has no dispersion, so it binds large fragments too weakly, to the slab and to each other. A star marks what is adsorbed. Energies are electronic, with no zero-point energy unless they say so. PET-MAD ran with D3 dispersion. The slab is Ni36Si72, with its lowest 54 atoms held, in a cell of 1.15 nm² by 27.5 Å, with a dipole correction. Its k-mesh is 2×2 shifted for structures and 3×3 shifted for energies, which are extrapolated from a Gaussian smearing of 0.2 eV. Each energy had a search for lower electronic states. rev-vdW-DF2's also tested for a magnet, and the other methods have spin only where it found one. In a bond or a structure the slab's atoms are marked (s) and the layer's (l), and z is from the slab's highest atom under the layer alone. Atoms count as bonded within 1.22 times the sum of their covalent radii plus 0.1 Å, and hollows of different stacking aren't told apart. Wavenumbers are with the slab held still, so by the reduced mass the stretch of a bond to one of its atoms is too low, by up to about half where that atom is much the lighter. The layer is held still too, so the stretch of a heavy atom's bond to one of its light atoms can be several times too low. The layer's copies are spectators, and whatever the equation names is added to them. Every structure has that same count, which stay whole on the slab but are arranged anew, and its energy is taken against the layer alone, as its own search arranged it, which needn't be the lowest way. What is added can squeeze the spectators into the rest of a small cell, which can cost more than on a wide face at this coverage. Only a metal atom that is added, bare or in a complex, may bond to spectators, and not if one of its ligands is their like. Any other bond to one counts as another species, and so as another step. Whether such a layer would form, or last at a process's temperature, isn't tested here.", "the_layer_alone_in_rev-vdW-DF2": {"copies_by_their_bonds": {"Cl to 1 Si": 6}}, "known_errors": ["Against 9 binding energies of H, O and small molecules on Ru, Rh and Ir, derived from measurements, the mean absolute error was 0.33 eV (29% of the mean size) in rev-vdW-DF2, 0.49 (43%) in r²SCAN+rVV10, 0.33 (29%) in optB88-vdW and 0.29 (25%) in RPBE. In rev-vdW-DF2, all of them were too strong. RPBE's error is mostly that of NH₃ and two alkanes, which it binds too weakly or not at all. In rev-vdW-DF2, 7 differences between them of over 0.2 eV (0.61 on average) were 25% off, and 100% had the right sign. So rev-vdW-DF2 missed our pass mark (0.2 eV and 25%, with differences under 50% off and 85% right in sign). Trends between faces are barely tested. No measured case had a halogen, a precursor or a large ligand, or was on Mo or a compound.", "That check is of clean faces. Among spectators only two values were checked, water's binding among O on Ru and CO's barrier to burning among O on Rh (with 0.44 of a layer, against the measured 0.5), and the mean absolute error was 0.18 eV (20% of the mean size) in rev-vdW-DF2, 0.33 (37%) in r²SCAN+rVV10, 0.18 (21%) in optB88-vdW and 0.27 (30%) in RPBE. These are too few for a pass.", "A lower arrangement may exist. A fragment that is no step's reactant has seldom had such a start.", "Of 161 random states and tops on covered faces, a search twice as long from another seed found one lower by over 0.1 eV for 29 (18%), by 1.12 eV at most, and only a higher one for 25. It found one for 1 of the 2 that had none.", "In 14 random cases with no spin in the narrower cells, VASP's r²SCAN+rVV10 gave the saddles' heights over their two ends within 0.008 eV of this program's on average (1.0% of their mean size), and 0.04 eV at worst."], "search": "The learned potential PET-MAD relaxed 65 starts, and then 32 changes to the lowest. Some were set aside, as a spectator rose out of contact with the slab (7 starts). Another learned potential relaxed the lowest again. DFT relaxed 3 of the proposed structures.", "reaction": "0.5 H2(g) → H*", "its_energy_eV": {"covered": {"rev-vdW-DF2": -0.19, "r²SCAN+rVV10": -0.31, "optB88-vdW": -0.19, "RPBE": -0.15, "range": "0.16 eV, 76% of their mean size (0.12 eV without RPBE)", "signs": "agree"}, "clean": {"rev-vdW-DF2": -0.28, "r²SCAN+rVV10": -0.42, "optB88-vdW": -0.3, "RPBE": -0.22}}, "rise_from_the_clean_face_eV": {"rev-vdW-DF2": 0.1, "r²SCAN+rVV10": 0.1, "optB88-vdW": 0.11, "RPBE": 0.07, "range": "0.04 eV, of values near zero (0.01 eV without RPBE)", "signs": "agree"}, "in_rev-vdW-DF2": {"bonded": "H to 1 Si", "bonded_on_the_clean_face": "H to 1 Si", "bonds_to_the_slab_Å": {"H1–Si(s)": [1.5]}, "bader_charge_e": -0.57, "work_function_eV": {"the_layer_alone": 5.64, "with_it": 5.68}, "wavenumbers_cm-1": "476 476 2055", "to_the_nearest_spectators_Å": ["H1–Cl(l) 3.83", "H1–Cl(l) 3.83", "H1–Cl(l) 3.85"], "structure_Å": "H1 0.00 0.00 1.43; Si(s) 0.00 0.00 -0.07; Cl(l) -3.78 0.00 2.06; Cl(l) -1.89 3.28 2.06; Cl(l) 1.91 3.29 2.07"}, "run_times": ["a search for a fragment's layers with the learned potential PET-MAD (126 atoms): 3,204 s on 16 vCPUs (AMD EPYC).", "anneals by molecular dynamics, and relaxations with a learned potential, and not DFT (114 atoms): 96 s on one shared H100.", "relaxations with a learned potential, and not DFT, 2 runs (114 to 115 atoms): 1 s each on one shared H100.", "rev-vdW-DF2 relaxation of a slab in our DFT code, 6 runs (114 to 115 atoms): 55 to 90 s each on 16 vCPUs (AMD EPYC).", "rev-vdW-DF2 single point on a slab in our DFT code, with a search for lower electronic states, 3 runs (114 to 115 atoms): 34 to 1,231 s each on 16 vCPUs (AMD EPYC, Intel Xeon).", "a search for a fragment's poses with the learned potential PET-MAD (109 atoms): 85 s on 16 vCPUs (AMD EPYC).", "a search for a fragment's poses among spectators with the learned potential PET-MAD (115 atoms): 286 s on 16 vCPUs (AMD EPYC).", "r²SCAN+rVV10 single point on a slab in our DFT code, with a search for lower electronic states, 2 runs (114 to 115 atoms): 165 to 238 s each on 16 vCPUs (AMD EPYC).", "optB88-vdW single point on a slab in our DFT code, with a search for lower electronic states, 2 runs (114 to 115 atoms): 54 to 75 s each on 16 vCPUs (AMD EPYC).", "RPBE single point on a slab in our DFT code, with a search for lower electronic states, 2 runs (114 to 115 atoms): 59 to 66 s each on 16 vCPUs (AMD EPYC, Intel Xeon).", "rev-vdW-DF2 force constants of an adsorbate by finite differences in our DFT code (115 atoms): 87 s on 16 vCPUs (AMD EPYC)."]}